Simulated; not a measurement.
{"formula": "Sc(SO4)Cl", "space_group": "P4/nmm", "property": "band gap", "method": {"name": "HSE06, without phonons or spin–orbit coupling, but for the values that name the coupling", "program": "dft", "known_error": "In our tests on crystals other than halides to which it gave 4 to 6 eV, HSE06 missed 14 measured band gaps by 0.4 eV on average, nearly always too narrow, and 28 edges of absorption by as much, either way."}, "notes": ["HSE06's band edges were sought on its k-mesh, at points where the ground state's bands lie at or near their edges, and where its own levels pointed to a narrower gap. So a place that symmetry doesn't fix is usually taken from those bands, and is only rough.", "Coordinates of k are in the reciprocal axes of the conventional cell."], "values": {"band_gap_eV": 5.84, "gap_type": "indirect", "valence_top_at": "near k = (0.33, 0, 0.5)", "conduction_bottom_at": "M", "least_direct_gap_eV": 6.13, "least_direct_gap_at": "near k = (0.33, 0, 0)", "band_gap_with_spin_orbit_eV": 5.84}, "structure": {"origin_choice": 2, "cell": {"a": 6.528, "c": 5.018}, "sites": [["Sc", "2c", 0.25, 0.25, 0.1934], ["S", "2a", 0.75, 0.25, 0], ["Cl", "2c", 0.25, 0.25, 0.6827], ["O", "8i", 0.25, 0.5674, 0.1723]], "relaxed_in": "r²SCAN", "starting_structure": "a calculated one, made by putting other elements into a structure from the Materials Project or the Crystallography Open Database and relaxing it with the learned potential PET-OMat"}, "ground_state": {"method": "r²SCAN", "program": "dft", "energy_above_hull_meV_per_atom": 13, "band_gap_eV": 4.51, "magnetic_order": "none"}, "notes_on_the_results": {"notes": ["Spin–orbit coupling doesn't change the gap in r²SCAN on this structure, and so is taken not to change HSE06's."]}, "run_times": {"this_property": ["HSE06 single point with band energies (14 atoms, 36 k-points, bands at 5 k-points): 12 s on 16 vCPUs (Intel Xeon).", "r²SCAN+SOC single point with band energies (14 atoms, 48 k-points, with a search for the band edges over many further k-points): 7 s on 16 vCPUs (Intel Xeon).", "Together these used 5.1 vCPU-minutes.", "Of these, the runs added for a study of the band edges with spin–orbit coupling (methods run: r²SCAN+SOC) used 1.9 vCPU-minutes.", "A calculation may also rest on runs that weren't added for it."]}}